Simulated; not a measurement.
{"formula": "ScHf2Zr4Ti", "space_group": "P4/mmm", "property": "Bader charges", "method": {"name": "r²SCAN, with Bader's analysis of the density", "program": "our DFT code", "known_error": "In our tests on over 100 crystals, our DFT code's and VASP's mean charges of an element differed by 0.01 e in the median, and by about 0.3 e at most, in perchlorates, where our DFT code's match a calculation with all the electrons."}, "notes": ["Sites are numbered by element in the order of the structure's list, and are given only where an element's atoms differ by 0.05 e or more.", "A Bader charge is not an oxidation state: in a salt it's usually smaller, and in an alloy it also counts how the atoms share the space.", "Our own script averages the atoms' charges, and gives any maximum of the density on a bond between two like atoms of a non-metal or metalloid to those atoms.", "Electrons between the atoms, as in an electride, count as an atom's unless the density has a maximum there.", "The values leave out spin–orbit coupling."], "structure": {"cell": {"a": 4.471, "c": 8.949}, "sites": [["Sc", "1a", 0, 0, 0], ["Hf", "1b", 0, 0, 0.5], ["Hf", "1c", 0.5, 0.5, 0], ["Zr", "4i", 0, 0.5, 0.2574], ["Ti", "1d", 0.5, 0.5, 0.5]], "relaxed_in": "r²SCAN", "starting_structure": "a calculated one from the Alexandria database"}, "values": {"mean_charges_e": {"Sc": 1.21, "Hf": -0.86, "Zr": 0.04, "Ti": 0.37}, "charges_of_unlike_sites_e": {"Hf1": -0.69, "Hf2": -1.04}, "mean_basin_volumes_Å3": {"Sc": 13.2, "Hf": 28.7, "Zr": 22.9, "Ti": 17.0}}, "ground_state": {"method": "r²SCAN", "program": "our DFT code", "energy_above_hull_meV_per_atom": 117, "magnetic_order": "none"}, "run_times": {"this_property": ["Our DFT code, r²SCAN single point with Bader charges (8 atoms, 486 k-points): 71 s on 4 vCPUs (Intel Xeon)."]}}